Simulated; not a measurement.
{"material": "amorphous SiO₂/largely crystalline HfO₂ with an oxide layer of 50% Ca and 50% Nb, at 3.6×10¹⁴ cations/cm²", "family": "thinner and thicker dipole layers between amorphous silica and largely crystalline hafnia", "design": {"dopant": "Ca", "codopant": "Nb", "share": 50, "cations": 4}, "added_cations_1e14_per_cm2": {"Ca": 1.81, "Nb": 1.81}, "method": "Learned potentials made this structure. NEP89 quenched the two films, and PET-MAD relaxed them, and then, with every mass set to 25 u, melted the middle of the stack at 5000 K, held it at 3200 K for 4.5 ps, cooled it to 1400 K in 9 ps and then to 100 K, and relaxed it. r²SCAN at 500 eV (PAW, Γ point, dipole correction) then relaxed it for up to 12 steps, towards 0.12 eV/Å. Atoms tagged 0 stayed where the potentials put them, and those tagged 2 moved as one body. The undoped stacks' and crystalline oxides' values were calculated beforehand in the DFT code, with the same PAW files. A threshold shift is the vacuum step of a blank, which is the same stack with a layer of HfO₂, less this stack's. The blank's layer has as many cations as this one. What HSE06 adds to the blank is taken from a blank with eight. No cell was tested for whether bonds still join the silica to the hafnia.", "check_against_measurements": "At this dose the method failed its check. With La, Al and Y, mean shifts from the blank were 0.165 V off, where predicting no shift gives 0.166, though the three came out in the measured order. From the stack with no layer, which wasn't the check's zero, they were 0.05 V off. The measured values were interpolated or scaled from other doses, and the other elements and quantities are unchecked at this one. No measured shift was compared for Ca. No measured shift was compared for Nb.", "limits": "There is no silicon channel, gate metal or fixed charge, and the layer was put at the interface by hand. The potentials have no explicit long-range electrostatics. PET-MAD's energies favour large dipoles more than r²SCAN's do, so it probably exaggerates differences between layers. The slab's free faces can set its gap. The melt's height is fixed by an assumed volume for each oxide, which the added thickness mostly repeats.", "note": "This is one small glass. Its step scatters from glass to glass by 0.6 to 1.2 V, depending on the layer, so only the mean of many is a prediction. A state's shares are as the DFT code divides it among the atoms, and another division would give other shares.", "zero_of_the_shifts": "The blank only adds HfO₂ to HfO₂, which should shift nothing, yet its vacuum step lies 0.21 ± 0.05 V from that of the stack with no layer, for an unknown cause. So the zero of these shifts is unsure by about that much, and those from the blank were mostly more negative than the measured ones.", "threshold_shift_of_all_cells_V": {"mean": -0.224, "standard_error": 0.067, "cells": 128, "mean_from_the_stack_with_no_layer": -0.011}, "r2SCAN": {"vacuum_step_hafnia_less_silica_eV": -0.646, "slab_gap_eV": 2.891, "highest_filled_state_shares": {"O": 0.95, "Si": 0.0, "Hf": 0.05, "Nb": 0.0, "Ca": 0.0}, "lowest_empty_state_shares": {"O": 0.32, "Si": 0.0, "Hf": 0.07, "Nb": 0.61, "Ca": 0.0}, "threshold_shift_V": -0.354, "largest_force_left_eV_per_angstrom": 0.114, "dopants": {"Ca": {"effective_coordination_number": 4.83, "oxygen_bond_angstrom": 2.389, "share_of_its_oxygens_on_Si": 0.0, "share_of_its_oxygens_on_Hf": 1.0}, "Nb": {"effective_coordination_number": 4.01, "oxygen_bond_angstrom": 1.882, "share_of_its_oxygens_on_Si": 0.11, "share_of_its_oxygens_on_Hf": 1.0}}, "Si_O_Si_bridges": 46, "oxygens_on_one_Si": 4, "O_O_bonds": 0}, "structure_from_the_learned_potentials": {"cell_angstrom": [10.5, 10.5, 28.0], "elements": "O O Si O O O O Si Si O O Si O O O Si O O Si Si Si O O Si O O O Si O O Si Si O O O O O Si Si O O O Si Si O O Si O O Si O O O O O O O O O Si O Si Si O O O O Si Si O O Si O Hf O Hf O Hf Hf O O Hf Hf O O O O Hf O O O O O O O Hf O Hf O Hf O Hf O O Hf O O Hf O O O Hf O Hf O O O O O Hf O O O Hf O O O O Hf Hf O Hf Hf Hf O O O Hf O O O O O Hf O Nb O O Nb Ca Ca O O O O", "tags": "01110100010100111001001000001100110001001010111011101010000110101111011111221112112122221122211211111212211122222222111112111212122112122221122211111111111", "positions_angstrom": [[2.293, 9.936, 7.243], [6.488, 10.433, 10.766], [5.833, 9.022, 11.32], [2.755, 5.471, 10.765], [10.026, 10.475, 7.449], [9.502, 5.996, 11.99], [7.614, 9.796, 6.14], [3.198, 8.731, 6.649], [0.568, 2.601, 8.716], [3.397, 1.353, 12.293], [9.346, 1.275, 5.352], [3.428, 0.021, 11.376], [1.461, 1.271, 8.724], [9.196, 4.045, 5.483], [5.62, 2.781, 12.588], [6.596, 6.697, 9.768], [8.95, 2.069, 14.513], [6.15, 9.936, 8.295], [1.002, 10.329, 8.143], [10.453, 4.942, 12.739], [3.392, 6.002, 7.525], [3.493, 7.612, 7.802], [6.33, 5.991, 14.02], [0.441, 7.893, 5.849], [5.853, 1.203, 6.334], [0.282, 7.858, 7.49], [1.754, 5.787, 7.592], [6.083, 5.442, 6.791], [8.184, 7.103, 9.979], [4.103, 0.389, 9.896], [0.398, 6.431, 8.301], [9.341, 2.633, 6.272], [6.209, 5.802, 11.132], [3.93, 3.142, 10.507], [2.081, 8.043, 5.577], [0.166, 2.857, 7.174], [4.703, 9.292, 6.167], [3.013, 4.221, 9.756], [6.062, 10.117, 6.679], [10.09, 9.16, 5.268], [3.327, 3.952, 12.887], [6.029, 2.026, 8.794], [2.98, 5.436, 12.356], [9.2, 10.286, 6.043], [0.629, 9.493, 9.465], [1.549, 3.728, 9.32], [0.455, 9.818, 11.028], [9.614, 5.577, 7.705], [10.342, 0.738, 11.536], [4.122, 2.788, 12.088], [9.799, 2.531, 9.727], [6.267, 6.156, 8.234], [1.865, 10.113, 16.476], [4.55, 5.86, 6.324], [1.987, 9.819, 11.537], [10.116, 6.56, 5.337], [7.469, 5.895, 6.018], [5.995, 3.833, 6.795], [8.076, 2.392, 7.252], [5.688, 0.528, 9.429], [4.412, 9.399, 11.968], [9.087, 5.544, 6.128], [9.679, 2.233, 11.326], [3.85, 4.76, 8.495], [9.995, 8.564, 11.502], [1.475, 5.595, 13.045], [5.71, 8.036, 10.024], [9.567, 7.134, 10.833], [6.465, 2.39, 7.277], [8.201, 2.242, 11.899], [0.288, 6.626, 9.871], [5.804, 6.508, 12.591], [6.299, 4.494, 19.056], [8.148, 8.843, 18.021], [4.69, 0.496, 20.723], [8.182, 1.757, 22.302], [6.457, 0.154, 13.886], [2.208, 3.194, 17.636], [4.928, 0.479, 18.606], [6.428, 2.908, 22.731], [0.251, 3.26, 16.137], [2.752, 8.196, 16.603], [9.928, 4.343, 21.2], [9.984, 4.733, 19.151], [4.69, 5.745, 20.717], [9.935, 0.467, 22.676], [1.179, 0.501, 20.718], [4.684, 7.005, 22.299], [0.994, 8.231, 17.752], [5.429, 0.219, 16.642], [9.938, 8.158, 22.729], [8.185, 8.473, 20.916], [4.687, 8.472, 20.91], [1.143, 5.243, 17.25], [10.03, 4.912, 14.323], [4.683, 1.757, 22.302], [2.696, 3.873, 15.67], [4.671, 6.07, 18.55], [8.796, 10.389, 16.971], [7.129, 1.974, 13.577], [2.874, 6.969, 18.524], [1.18, 1.758, 22.301], [6.689, 6.894, 18.223], [1.179, 3.225, 20.909], [1.181, 7.008, 22.296], [2.995, 4.385, 19.034], [1.99, 6.81, 15.391], [8.828, 3.689, 15.694], [6.439, 0.467, 22.674], [4.682, 3.219, 20.907], [2.932, 5.716, 22.661], [9.935, 9.595, 21.202], [8.178, 5.751, 20.718], [2.931, 4.338, 21.197], [8.18, 3.224, 20.911], [1.174, 5.748, 20.716], [3.103, 9.902, 19.017], [6.39, 1.787, 18.731], [6.501, 9.623, 19.012], [0.81, 6.477, 18.766], [0.952, 1.676, 18.086], [2.932, 8.155, 22.727], [0.024, 3.473, 12.076], [5.988, 3.158, 17.34], [4.023, 2.224, 17.687], [6.433, 5.716, 22.675], [8.065, 5.559, 16.363], [6.432, 8.157, 22.732], [6.308, 6.462, 15.986], [6.438, 9.591, 21.205], [8.19, 0.5, 20.72], [1.197, 10.2, 18.422], [8.158, 5.403, 18.518], [6.431, 4.342, 21.201], [8.157, 3.382, 17.589], [9.93, 2.909, 22.729], [2.932, 0.466, 22.669], [8.184, 7.005, 22.303], [2.931, 2.907, 22.727], [5.121, 4.968, 16.865], [9.802, 9.759, 19.152], [1.184, 8.475, 20.905], [9.929, 5.717, 22.671], [2.935, 9.591, 21.202], [7.072, 8.391, 15.957], [1.338, 5.034, 15.396], [4.661, 7.459, 16.882], [4.151, 6.48, 12.718], [5.721, 9.602, 15.255], [10.476, 0.874, 15.718], [8.689, 1.502, 18.765], [9.311, 7.146, 18.427], [6.441, 8.047, 12.488], [6.742, 3.012, 15.404], [4.06, 8.969, 14.949]]}, "structure_after_r2SCAN": {"cell_angstrom": [10.5, 10.5, 28.0], "elements": "O O Si O O O O Si Si O O Si O O O Si O O Si Si Si O O Si O O O Si O O Si Si O O O O O Si Si O O O Si Si O O Si O O Si O O O O O O O O O Si O Si Si O O O O Si Si O O Si O Hf O Hf O Hf Hf O O Hf Hf O O O O Hf O O O O O O O Hf O Hf O Hf O Hf O O Hf O O Hf O O O Hf O Hf O O O O O Hf O O O Hf O O O O Hf Hf O Hf Hf Hf O O O Hf O O O O O Hf O Nb O O Nb Ca Ca O O O O", "tags": "01110100010100111001001000001100110001001010111011101010000110101111011111221112112122221122211211111212211122222222111112111212122112122221122211111111111", "positions_angstrom": [[2.293, 9.936, 7.243], [6.508, 10.411, 10.768], [5.861, 8.996, 11.357], [2.9, 5.488, 10.694], [10.026, 10.475, 7.449], [9.485, 5.971, 12.041], [7.614, 9.796, 6.14], [3.198, 8.731, 6.649], [0.568, 2.601, 8.716], [3.252, 1.337, 12.314], [9.346, 1.275, 5.352], [3.419, 0.0, 11.402], [1.461, 1.271, 8.724], [9.196, 4.045, 5.483], [5.534, 2.582, 12.74], [6.635, 6.692, 9.748], [9.181, 1.527, 14.239], [6.15, 9.936, 8.295], [1.002, 10.329, 8.143], [10.589, 4.961, 12.68], [3.392, 6.002, 7.525], [3.493, 7.612, 7.802], [6.551, 5.704, 13.817], [0.441, 7.893, 5.849], [5.853, 1.203, 6.334], [0.282, 7.858, 7.49], [1.754, 5.787, 7.592], [6.083, 5.442, 6.791], [8.216, 7.114, 9.974], [4.116, 0.397, 9.938], [0.398, 6.431, 8.301], [9.341, 2.633, 6.272], [6.285, 5.725, 11.039], [3.948, 3.148, 10.61], [2.081, 8.043, 5.577], [0.166, 2.857, 7.174], [4.703, 9.292, 6.167], [3.055, 4.188, 9.762], [6.062, 10.117, 6.679], [10.09, 9.16, 5.268], [3.186, 3.967, 12.952], [6.029, 2.026, 8.794], [3.002, 5.502, 12.292], [9.2, 10.286, 6.043], [0.672, 9.468, 9.452], [1.586, 3.698, 9.33], [0.46, 9.8, 11.007], [9.614, 5.577, 7.705], [10.358, 0.746, 11.446], [4.063, 2.742, 12.194], [9.772, 2.534, 9.666], [6.267, 6.156, 8.234], [2.424, 9.441, 16.165], [4.55, 5.86, 6.324], [1.984, 9.766, 11.559], [10.116, 6.56, 5.337], [7.469, 5.895, 6.018], [5.995, 3.833, 6.795], [8.076, 2.392, 7.252], [5.697, 0.522, 9.444], [4.443, 9.41, 11.996], [9.087, 5.544, 6.128], [9.726, 2.27, 11.274], [3.85, 4.76, 8.495], [10.007, 8.55, 11.497], [1.485, 5.83, 12.725], [5.736, 8.015, 10.054], [9.581, 7.096, 10.864], [6.465, 2.39, 7.277], [8.237, 2.333, 11.821], [0.29, 6.594, 9.877], [5.915, 6.37, 12.515], [6.983, 3.931, 18.832], [8.838, 8.247, 17.805], [5.37, -0.084, 20.495], [8.862, 1.178, 22.074], [6.701, -0.155, 13.662], [2.944, 2.533, 17.51], [5.621, -0.148, 18.376], [7.108, 2.329, 22.503], [0.787, 2.586, 15.495], [3.348, 7.513, 16.305], [10.608, 3.764, 20.972], [10.635, 4.118, 18.918], [5.37, 5.166, 20.489], [10.615, -0.112, 22.448], [1.859, -0.079, 20.49], [5.364, 6.426, 22.071], [1.646, 7.577, 17.513], [5.93, -0.472, 16.404], [10.618, 7.579, 22.501], [8.866, 7.894, 20.688], [5.367, 7.893, 20.682], [1.773, 4.402, 17.004], [10.455, 4.617, 14.253], [5.363, 1.178, 22.074], [3.369, 3.012, 15.54], [5.336, 5.573, 18.373], [9.448, 9.76, 16.699], [7.248, 1.714, 13.444], [3.484, 6.293, 18.228], [1.86, 1.179, 22.073], [7.36, 6.363, 18.012], [1.859, 2.645, 20.681], [1.862, 6.429, 22.068], [3.66, 3.787, 18.863], [2.707, 5.952, 15.176], [9.34, 3.156, 15.372], [7.119, -0.112, 22.446], [5.362, 2.64, 20.679], [3.612, 5.136, 22.433], [10.615, 9.016, 20.974], [8.858, 5.172, 20.49], [3.611, 3.759, 20.969], [8.86, 2.644, 20.683], [1.854, 5.169, 20.488], [3.747, 9.331, 18.764], [7.104, 1.165, 18.438], [7.198, 9.038, 18.789], [1.488, 5.777, 18.484], [1.586, 1.079, 17.773], [3.612, 7.576, 22.499], [0.126, 3.508, 11.924], [6.606, 2.647, 17.211], [4.746, 1.632, 17.561], [7.113, 5.136, 22.447], [8.56, 4.995, 16.139], [7.112, 7.578, 22.504], [6.85, 5.949, 15.791], [7.118, 9.011, 20.977], [8.87, -0.079, 20.492], [1.845, 9.567, 18.1], [8.832, 4.831, 18.262], [7.111, 3.763, 20.973], [8.839, 2.803, 17.297], [10.61, 2.33, 22.501], [3.612, -0.113, 22.441], [8.864, 6.426, 22.075], [3.611, 2.328, 22.499], [5.661, 4.457, 16.73], [10.46, 9.15, 18.903], [1.865, 7.896, 20.677], [10.609, 5.137, 22.443], [3.616, 9.012, 20.974], [7.616, 7.854, 15.602], [2.022, 4.172, 15.144], [5.295, 6.988, 16.744], [4.284, 6.38, 12.664], [6.218, 9.021, 14.932], [10.976, 0.252, 15.326], [9.374, 0.916, 18.506], [9.996, 6.515, 18.128], [6.48, 7.955, 12.49], [7.153, 2.692, 15.218], [4.572, 8.309, 14.692]]}, "run_times": ["melt and quench of 2 cells with the learned potential PET-MAD, 64 runs (155 atoms): 2,238 to 5,243 s each on 4 vCPUs (AMD EPYC, Intel Xeon).", "r²SCAN relaxation, 128 runs (155 atoms): 98 to 640 s each on 16 vCPUs (AMD EPYC, Intel Xeon).", "HSE06 single point, 4 runs (155 atoms): 400 to 647 s each on 16 vCPUs (AMD EPYC)."]}